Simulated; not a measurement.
{"formula": "Ti2Pt2SnSi", "space_group": "Pm", "property": "point defect", "of": {"defect": "Si vacancy", "site": ["Si", "1a", 0.2455, 0, 0.243]}, "method": {"name": "DD-RSH-CAM supercell at one k-point, with the atoms held where r²SCAN left them after a search in PBEsol, and corrected for its size", "program": "Our DFT code for the hybrid's energies, with VASP 6.6.1 for the search and the defect's orbitals, our DFT code for the band gap and the permittivities, and pydefect 0.10.1 for the correction", "known_error": "This sort of defect wasn't checked systematically, but donors' levels deeper than 0.1 eV were 0.4 eV from measured ones on average, and anion vacancies' 0.2 eV. Those checks against measurement, and any on this hybrid's levels in the notes, took its energies from VASP, and weren't repeated with our DFT code's, which are used here."}, "notes": ["Each charge's spin was chosen at a k-point that splits degenerate levels, and in PBEsol unless another came close there, so a higher one may be the true one.", "The remaining notes are on the crystal's structure and ground state.", "In an intermetallic compound, boride, carbide or silicide of a transition metal, the gap in r²SCAN can be too wide as well as too narrow.", "With spin–orbit coupling a gap in r²SCAN is usually too narrow, so it needn't be nearer the real one than the gap without."], "caution": "Some of these results are doubtful; see the notes after them.", "structure": {"cell": {"a": 10.441, "b": 4.257, "c": 10.469, "beta": 109.44}, "sites": [["Ti", "1a", 0, 0, 0], ["Ti", "1a", 0.2426, 0, 0.7536], ["Ti", "1a", 0.4903, 0, 0.4848], ["Ti", "1a", 0.751, 0, 0.2467], ["Ti", "1b", 0.1201, 0.5, 0.3632], ["Ti", "1b", 0.3687, 0.5, 0.1199], ["Ti", "1b", 0.627, 0.5, 0.8765], ["Ti", "1b", 0.8658, 0.5, 0.6202], ["Pt", "1a", 0.239, 0, 0.9987], ["Pt", "1a", 0.4962, 0, 0.7466], ["Pt", "1a", 0.7326, 0, 0.4838], ["Pt", "1a", 0.9999, 0, 0.2391], ["Pt", "1b", 0.1178, 0.5, 0.6361], ["Pt", "1b", 0.3673, 0.5, 0.357], ["Pt", "1b", 0.635, 0.5, 0.1321], ["Pt", "1b", 0.882, 0.5, 0.8826], ["Sn", "1a", 0.4977, 0, -0.0001], ["Sn", "1a", 0.7478, 0, 0.7452], ["Sn", "1a", 0.9951, 0, 0.4955], ["Sn", "1b", 0.3669, 0.5, 0.6165], ["Si", "1a", 0.2455, 0, 0.243], ["Si", "1b", 0.1203, 0.5, 0.8757], ["Si", "1b", 0.619, 0.5, 0.3671], ["Si", "1b", 0.875, 0.5, 0.1223]], "relaxed_in": "r²SCAN", "starting_structure": "a calculated one from the Open Quantum Materials Database"}, "values": {"host_band_gap_eV": 1.22, "stable_charges": [2, 1, 0, -1, -2, -3, -4], "transition_levels": [{"charges": "+2/+1", "above_valence_band_eV": 0.11, "below_conduction_band_eV": 1.11}, {"charges": "+1/0", "above_valence_band_eV": 0.2, "below_conduction_band_eV": 1.02}, {"charges": "0/-1", "above_valence_band_eV": 0.51, "below_conduction_band_eV": 0.71}, {"charges": "-1/-2", "above_valence_band_eV": 0.79, "below_conduction_band_eV": 0.43}, {"charges": "-2/-3", "above_valence_band_eV": 0.95, "below_conduction_band_eV": 0.27}, {"charges": "-3/-4", "above_valence_band_eV": 1.19, "below_conduction_band_eV": 0.03}]}, "ground_state": {"method": "r²SCAN", "program": "our DFT code", "energy_above_hull_meV_per_atom": 27, "magnetic_order": "none"}, "notes_on_the_results": {"notes": ["Charges from +2 to −4 were calculated, in a supercell of 72 atoms whose images lie 10.4 Å apart. There, at one mean-value k-point, away from Γ, VASP relaxed 19 defect structures with PBEsol, and then, with r²SCAN, the best at each charge that the defect held. A relaxation stops, often at its first step in the second functional, once it is predicted to gain under 4 meV more in the first or 8 meV in the second, and that gain is counted. One that runs out of steps may have up to 50 meV left. The size correction (after Kumagai and Oba) uses a static permittivity of 23. Of three sites it is on the one that is lowest at a charge of 0, by 0.07 and 0.17 eV in PBEsol. Its other charges were started only there, and on another site its levels may differ. Of the four sites that Si has, only three were calculated.", "VASP then ran DD-RSH-CAM on seven of the defect's structures and on the perfect cell, with the atoms held. Those are the states that were stable in r²SCAN or might become so, and the hybrid hasn't tested any other charge. The valence-band top is the perfect cell's highest level, moved by r²SCAN's step from its k-point to the true top, and the gap of 1.2 eV is DD-RSH-CAM's by our DFT code. These values leave out spin–orbit coupling, which narrows the ground state's gap by 0.12 eV. DD-RSH-CAM's share of exact exchange falls from 100% at short range to 6% at long range, which is the inverse of the crystal's electronic permittivity, and is half way between at 0.3 Å. Where a band edge is made of d levels whose shell isn't full, DD-RSH-CAM's gap can be far too wide: by 1 to 3 eV in the monoxides from MnO to NiO (Liu et al., 2020, J. Phys.: Condens. Matter 32, 015502). In our tests it is 0.7 eV too wide in TiO₂, whose shell is empty, and in LiCoO₂, whose cobalt has no moment, it is 6.5 eV where HSE06 gives 4.2. Our DFT code then ran each of VASP's DD-RSH-CAM supercells again, with its own PAW files, starting from VASP's spins, and sought no other spin. The hybrid's energies and forces, the potentials for its size corrections and the perfect cell's levels are all our DFT code's. VASP's runs give only the shapes and heights of the defect's orbitals, which decide whether a state counts, and the atoms' shares of the spin.", "As the Fermi level rises through the gap, the defect's charge goes from +2 to +1, then 0, then −1, then −2, then −3, then −4. (+2/+1) lies 0.11 eV above the valence-band top and 1.11 eV below the conduction-band bottom. (+1/0) lies 0.20 eV above the valence-band top and 1.02 eV below the conduction-band bottom. (0/−1) lies 0.51 eV above the valence-band top and 0.71 eV below the conduction-band bottom. (−1/−2) lies 0.79 eV above the valence-band top and 0.43 eV below the conduction-band bottom. (−2/−3) lies 0.95 eV above the valence-band top and 0.27 eV below the conduction-band bottom. (−3/−4) lies 1.19 eV above the valence-band top and 0.03 eV below the conduction-band bottom.", "Counting from the valence-band top, the study from r²SCAN's energies, in HSE06's gap of 1.4 eV, has (+2/+1) at 0.22 eV; (+1/0) at 0.37 eV; (0/−1) at 0.66 eV; (−1/−2) at 0.85 eV; (−2/−3) at 1.02 eV; (−3/−4) at 1.24 eV. That puts (+2/+1) 1.21 eV, (+1/0) 1.06 eV, (0/−1) 0.77 eV, (−1/−2) 0.59 eV, (−2/−3) 0.42 eV and (−3/−4) 0.20 eV below HSE06's conduction-band bottom. Not all of that study's levels are settled.", "At a charge of 0, with two unpaired electrons and 58% of the atoms' spin on three Ti, its 4 nearest Pt (at first 2.54 to 2.56 Å away) move about 0.05 Å outwards, and its 6 nearest Ti (at first 2.94 to 2.99 Å away) move by under 0.05 Å on average. At a charge of −1, with three unpaired electrons and 68% of the atoms' spin on five Ti, its 4 nearest Pt (at first 2.54 to 2.56 Å away) move about 0.1 Å outwards, and its 6 nearest Ti (at first 2.94 to 2.99 Å away) move by under 0.05 Å on average. At a charge of +1, with one unpaired electron and 37% of the atoms' spin on two Ti, its 4 nearest Pt (at first 2.54 to 2.56 Å away) move about 0.05 Å outwards, and its 6 nearest Ti (at first 2.94 to 2.99 Å away) move about 0.05 Å outwards. At a charge of −2, with two unpaired electrons and 79% of the atoms' spin on six Ti, its 4 nearest Pt (at first 2.54 to 2.56 Å away) move about 0.1 Å outwards, and its 6 nearest Ti (at first 2.94 to 2.99 Å away) move about 0.05 Å inwards. At a charge of +2, its 4 nearest Pt (at first 2.54 to 2.56 Å away) move about 0.05 Å outwards, and its 6 nearest Ti (at first 2.94 to 2.99 Å away) move about 0.05 Å outwards.", "This method has missed carriers that trap themselves on low-spin Co in its oxides, so it may miss one on Pt here, and a level near a band edge may in truth be deeper. That near the valence-band top, and at so high a charge, (+2/+1) may not lie in the gap at all, given the error of the correction for the cell's size. That near the conduction-band bottom, and at so high a charge, (−2/−3) and (−3/−4) may not lie in the gap at all, given the error of the correction for the cell's size.", "In r²SCAN another spin lay about as low at a charge of −1 and −2. The hybrid wasn't run with that spin, so such a charge may be more stable than it seems here.", "The charges +1 and −2 are stable by 0.08 eV at most, which is within this method's error, so they may not all be stable.", "The remaining notes are on the crystal's structure and ground state.", "The ground state's band edges weren't searched for again with spin–orbit coupling, so its gap with that may be too wide."]}, "run_times": {"this_property": ["Our DFT code, r²SCAN DFPT permittivity and Born charges with their ground state (24 atoms, 60 k-points, further k-points of its own for the field's response): 2.5 min on 16 vCPUs (AMD EPYC).", "Our DFT code, RPA@r²SCAN dielectric matrix at one q-point with its ground state (24 atoms, 2 k-points, 1,830 empty bands, 150 eV screening cutoff): 63 s on 16 vCPUs (AMD EPYC).", "Our DFT code, DD-RSH-CAM single point (24 atoms, 48 k-points): 4.5 min on 32 vCPUs (Intel Xeon).", "Our DFT code, DD-RSH-CAM's screened stand-in single point with band energies (24 atoms, 48 k-points, bands at 1 k-point): 6.2 min on 32 vCPUs (AMD EPYC).", "Our DFT code, r²SCAN single point (24 atoms, 24 k-points): 27 s on 4 vCPUs (AMD EPYC).", "Our DFT code, HSE06 single point with band energies (24 atoms, 48 k-points, bands at 1 k-point): 5.6 min on 32 vCPUs (Intel Xeon).", "Our DFT code, r²SCAN single point with band energies (24 atoms, 48 k-points, bands at 4 k-points): 14 s on 16 vCPUs (AMD EPYC).", "Our DFT code, r²SCAN DFPT Γ-point phonons, permittivity and Born charges with their ground state (24 atoms, 60 k-points, further k-points of its own for the field's response): 6.5 min on 16 vCPUs (AMD EPYC).", "pydefect, finite-size charge corrections, 34 runs: 2 to 4 s each on 4 vCPUs, summing to 83 s.", "Our DFT code, DD-RSH-CAM single point of a supercell, 8 runs (1 k-point): from 2.0 min (72 atoms) to 22 min (71 atoms, spin-polarised) on 4 vCPUs (Intel Xeon), summing to 64 min.", "Its runs, timed or not, include those on the perfect crystal, and the semilocal search for the defect's structures."]}}